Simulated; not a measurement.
{"formula": "Cu2MgSiS4", "space_group": "Pmn2_1", "property": "relaxed structure and ground state", "method": {"name": "r²SCAN+rVV10", "program": "dft", "in_general": "The crystal is relaxed with density functional theory in a plane-wave PAW code, using r²SCAN+rVV10, with spin. That is r²SCAN, a meta-GGA functional, with the nonlocal rVV10 term for dispersion forces. DFT starts from a learned potential's guess (PET-MAD or PET-OMat) where that lies near the starting structure, and from the starting structure too where the guess goes far. A few collinear magnetic orders are tried wherever a moment survives, and the relaxation keeps the starting symmetry unless such an order lowers it. All this is at 0 K, for perfectly ordered crystals, without zero-point energy, spin–orbit coupling or a Hubbard U."}, "structure": {"cell": {"a": 7.518, "b": 6.379, "c": 6.153}, "sites": [["Cu", "4b", 0.2478, 0.1768, 0], ["Mg", "2a", 0, 0.3437, 0.4892], ["Si", "2a", 0, 0.6781, 0.9916], ["S", "2a", 0, 0.3579, 0.8883], ["S", "2a", 0, 0.6957, 0.339], ["S", "4b", 0.2288, 0.8385, 0.8684]], "relaxed_in": "r²SCAN+rVV10", "starting_structure": "a measured one from the Crystallography Open Database", "before_relaxation": {"space_group": "Pmn2_1", "cell": {"a": 7.563, "b": 6.448, "c": 6.179}, "sites": [["Cu", "4b", 0.2474, 0.1775, 0], ["Mg", "2a", 0, 0.3456, 0.4927], ["Si", "2a", 0, 0.6773, 0.9934], ["S", "2a", 0, 0.3632, 0.8857], ["S", "2a", 0, 0.6917, 0.3361], ["S", "4b", 0.2286, 0.8357, 0.8725]]}}, "values": {"volume_Å3_per_atom": 18.44, "density_g_per_cm3": 3.46, "formation_energy_eV_per_atom": -0.846, "cohesive_energy_eV_per_atom": 4.25, "band_gap_eV": 2.23, "least_direct_gap_eV": 2.23, "magnetic_order": "none"}, "measured": ["Measured at an unlisted temperature: a = 7.563 Å, b = 6.448 Å and c = 6.179 Å (Liu et al., Journal of Solid State Chemistry, 2013; COD 1562593). The relaxed volume is 2.1% smaller. In the measured cell, the relaxed fractional coordinates put every atom within 0.05 Å of its measured place."], "notes_on_the_results": {"notes": ["Relaxed Cu₂MgSiS₄: space group Pmn2_1, 16 atoms in the primitive cell, 18.44 Å³ per atom, 3.46 g/cm³", "Neighbours: Cu has 4 S at 2.28 to 2.31 Å [CuS₄ tetrahedron, angles 103 to 112°]. Mg has 4 S (1 at 2.43 and 3 at 2.46 Å) [MgS₄ tetrahedron]. Si has 4 S at 2.14 Å [SiS₄ tetrahedron]. S1 has 1 Si at 2.14 Å, 2 Cu at 2.30 Å and 1 Mg at 2.46 Å. S2 has 1 Si at 2.14 Å, 2 Cu at 2.29 Å and 1 Mg at 2.43 Å. S3 has 1 Si at 2.14 Å, 2 Cu at 2.28 and 2.31 Å and 1 Mg at 2.46 Å. The shortest Cu–Mg distance is 3.60 Å, Cu–Si 3.69 Å, Cu–Cu 3.73 Å and Mg–Si 3.73 Å.", "Formation energy: −0.846 eV per atom, from fcc Cu (space group Fm-3m), hcp Mg (space group P6_3/mmc), Si (space group Fd-3m) and orthorhombic S₈ (space group Fddd).", "Magnetism: no moments survive from a start with parallel spins.", "Band gap (r²SCAN+rVV10): 2.23 eV, direct, at Γ."]}, "run_times": {"this_calculation": ["r²SCAN+rVV10 single point, 2 runs (16 atoms): 36 s (36 k-points, spin-polarised) and 63 s (150 k-points) on 4 vCPUs (Intel Xeon).", "r²SCAN+rVV10 relaxation (16 atoms, 36 k-points, 5 steps): 45 s on 4 vCPUs (Intel Xeon Platinum 8375C).", "r²SCAN+rVV10 single point with band energies, 2 runs (16 atoms, 36 k-points): 26 s (bands at 11 k-points) and 40 s (bands at 72 k-points) on 4 vCPUs (Intel Xeon).", "Together these used 14 vCPU-minutes."]}}